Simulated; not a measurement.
{"formula": "BaIn2As2O7", "space_group": "R32", "property": "spin–orbit splittings at the band edges", "method": {"name": "r²SCAN with spin–orbit coupling", "program": "dft", "known_error": "In our tests on 11 semiconductors with no atom heavier than tellurium, r²SCAN's split-off energies were typically 5% under the measured ones (in Carrier and Wei, arXiv:cond-mat/0403409), while its gaps are usually too narrow, and its spin splittings have had only one test against measurement (Sakano et al., arXiv:1205.3005)."}, "notes": ["The bands, and so the gap, were made self-consistent with spin–orbit coupling, with no atom moved.", "Coordinates of k are in the reciprocal axes of the conventional cell.", "The remaining notes are on the crystal's structure and ground state.", "The gap in r²SCAN is typically 20 to 30% too narrow, by our tests."], "values": {"r²SCAN_gap_without_the_coupling_eV": 3.48, "r²SCAN_gap_with_the_coupling_eV": 3.48, "valence_top_at": "near k = (0.46, 0, 0.71)", "conduction_bottom_at": "Γ", "valence_spin_splitting_meV": 2, "valence_spin_splitting_coefficient_α_eV_Å": "under 0.05", "conduction_spin_splitting_meV": 0, "conduction_spin_splitting_coefficient_α_eV_Å": "under 0.05"}, "structure": {"cell": {"a": 5.569, "c": 26.975}, "sites": [["Ba", "3a", 0, 0, 0], ["In", "6c", 0, 0, 0.4275], ["As", "6c", 0, 0, 0.2388], ["O", "3b", 0, 0, 0.5], ["O", "18f", 0.0423, 0.2964, 0.2716]], "relaxed_in": "r²SCAN", "starting_structure": "a calculated one from the Open Quantum Materials Database"}, "ground_state": {"method": "r²SCAN", "program": "dft", "energy_above_hull_meV_per_atom": 138, "magnetic_order": "none"}, "notes_on_the_results": {"notes": ["Without the coupling, neither edge is a threefold level that lies clear of the other bands, so no split-off energy is given.", "Spins at the valence edge: the band's two branches lie 1.5 meV apart. The edge lies 0.073 Å⁻¹ from the zone-boundary point k = (0.5, 0, 0.5), where time reversal makes them meet, and under 1 meV higher than the band there. Near that point they have no splitting that is linear in k, or one with a coefficient under 0.05 eV Å. The fit gives about 0.012, which is too small to be resolved here.", "Spins at the conduction edge: the band's two branches lie within 1 meV of each other. Near Γ they have no splitting that is linear in k, or one with a coefficient under 0.05 eV Å. The fit gives about 0.007, which is too small to be resolved here."]}, "run_times": {"this_property": ["r²SCAN+SOC single point with band energies (12 atoms, 32 k-points, with a search for the band edges over many further k-points): 31 s on 16 vCPUs (AMD EPYC)."]}}